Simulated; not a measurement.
{"formula": "CsK2LiBr4", "space_group": "Cmcm", "property": "electric field gradients and quadrupole couplings", "method": {"name": "r²SCAN+rVV10", "program": "dft", "known_error": "In our tests on 74 crystals, 83 quadrupole couplings of various elements lay typically 10% from the measured ones, and within 25% four times in five, though small ones can be far off."}, "notes": ["The gradients are for atoms at rest. Vzz is the tensor's principal value of largest size. A coupling is the size of eQVzz/h, for the isotope's tabulated quadrupole moment Q (Stone, IAEA, INDC(NDS)-0833, 2021). A site's number counts its element's sites in the structure's order.", "The remaining notes are on the crystal's structure and ground state.", "The gap of a halide in r²SCAN+rVV10 is typically 25 to 35% too narrow, by our tests."], "values": {"sites": {"Cs": {"Vzz_1e21_V_per_m2": -2.18, "asymmetry": 0.49, "isotope": "133Cs", "quadrupole_coupling_size_MHz": 0.181, "highest_NQR_line_MHz": 0.038}, "K": {"Vzz_1e21_V_per_m2": 0.41, "asymmetry": 0.48, "isotope": "39K", "quadrupole_coupling_size_MHz": 0.596, "highest_NQR_line_MHz": 0.309}, "Li": {"Vzz_1e21_V_per_m2": -0.03, "asymmetry": 0.44, "isotope": "7Li", "quadrupole_coupling_size_MHz": 0.029, "highest_NQR_line_MHz": 0.015}, "Br1": {"Vzz_1e21_V_per_m2": 1.51, "asymmetry": 0.45, "Vzz_axis": "at 84° to its shortest bond (to K)", "isotope": "79Br", "quadrupole_coupling_size_MHz": 11.3, "highest_NQR_line_MHz": 5.83}, "Br2": {"Vzz_1e21_V_per_m2": 7.35, "asymmetry": 0.39, "Vzz_axis": "along a", "isotope": "79Br", "quadrupole_coupling_size_MHz": 54.8, "highest_NQR_line_MHz": 28.1}, "Br3": {"Vzz_1e21_V_per_m2": 3.66, "asymmetry": 0.47, "Vzz_axis": "at 12° to its shortest bond (to Li)", "isotope": "79Br", "quadrupole_coupling_size_MHz": 27.3, "highest_NQR_line_MHz": 14.1}}}, "structure": {"cell": {"a": 4.541, "b": 15.646, "c": 15.768}, "sites": [["Cs", "4c", 0, 0.1025, 0.25], ["K", "8f", 0, 0.3664, 0.0495], ["Li", "4c", 0, 0.8327, 0.25], ["Br", "4a", 0, 0, 0], ["Br", "4c", 0, 0.4178, 0.25], ["Br", "8f", 0, 0.2638, 0.6252]], "relaxed_in": "r²SCAN+rVV10", "starting_structure": "a calculated one from the Alexandria database"}, "ground_state": {"method": "r²SCAN+rVV10", "program": "dft", "energy_above_hull_meV_per_atom": 15, "magnetic_order": "none"}, "notes_on_the_results": {"notes": ["By Löwdin's projections, Br1's p orbital along the axis of Vzz holds 1.91 electrons, and the two across it 1.92 each on average; Br2's p orbital along the axis of Vzz holds 1.86 electrons, and the two across it 1.90 each on average; Br3's p orbital along the axis of Vzz holds 1.90 electrons, and the two across it 1.89 each on average. These counts move charge from anions to cations, so they compare only between sites with like neighbours, and to about 0.03 electron. In our tests an imbalance of under 0.2 electron followed the gradient poorly."]}, "run_times": {"this_property": ["r²SCAN+rVV10 single point with electric field gradients (16 atoms, 80 k-points): 14 s on 16 vCPUs (Intel Xeon).", "r²SCAN+rVV10 single point (16 atoms, 80 k-points): 17 s on 16 vCPUs (Intel Xeon).", "Together these used 8.3 vCPU-minutes."]}}